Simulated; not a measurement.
{"formula": "KCeVCl6", "space_group": "P-31c", "property": "effective masses", "method": {"name": "r²SCAN+U+rVV10 without spin–orbit coupling or phonons, as the bare bands' conductivity masses, averaged over each edge's carriers at 300 K", "program": "The DFT code and BoltzTraP2 26.3.1"}, "notes": ["A carrier's mass is the harmonic mean over directions.", "The distance to the next band is the least at one k-point, among the states within 0.1 eV of the edge.", "Spin–orbit coupling splits a degenerate valence top, and can make the holes' density-of-states mass lighter.", "The moments are held in their order, which a real crystal may have lost at 300 K. Another order, even of nearly the same energy, can halve or double a heavy mass.", "Values are capped at 50 mₑ. A heavier mass is only rough, and the interpolation's noise can make it far too light.", "These masses can depend strongly on the U, and with the same U two codes differed by a quarter in one of our tests. Real carriers in such a crystal may hop as small polarons, which are left out.", "The remaining notes are on the crystal's structure and ground state.", "r²SCAN leaves the 4f electron of trivalent Ce at the Fermi level, which can make an insulator a metal. A partly filled 4f shell has several states in r²SCAN, and a calculation can end in one that is up to 0.1 eV per atom above the lowest.", "Beside the open 4f shell of trivalent Ce, Eu or Yb, the gap in r²SCAN+U+rVV10 usually opens at the 4f levels, and was 4 to 8 times too narrow in our tests on five oxides.", "r²SCAN+U+rVV10 can choose the wrong magnetic order, or give one to a crystal that really has none."], "caution": "Some of these results are doubtful; see the notes after them.", "structure": {"cell": {"a": 6.813, "c": 13.153}, "sites": [["K", "2b", 0, 0, 0], ["Ce", "2c", "1/3", "2/3", 0.25], ["V", "2d", "2/3", "1/3", 0.25], ["Cl", "12i", 0.0292, 0.3793, 0.6369]], "relaxed_in": "r²SCAN+U+rVV10 (U = 1 eV on V)", "starting_structure": "a calculated one from the Alexandria database"}, "values": {"electron_mass_mₑ": "over 50", "electron_masses_by_direction_mₑ": {"in the ab plane": "over 50", "along c": "over 50"}, "electron_density_of_states_mass_mₑ": 38, "effective_density_of_conduction_states_at_300_K_per_cm3": 5.9e+21, "distance_to_the_next_conduction_band_of_its_spin_eV": 0.0, "hole_mass_mₑ": "over 50", "hole_masses_by_direction_mₑ": {"in the ab plane": "over 50", "along c": "over 50"}, "hole_density_of_states_mass_mₑ": 26, "effective_density_of_valence_states_at_300_K_per_cm3": 3.4e+21, "distance_to_the_next_valence_band_of_its_spin_eV": 0.0}, "ground_state": {"method": "r²SCAN+U+rVV10", "program": "dft", "energy_above_hull_meV_per_atom": 61, "magnetic_order": "antiferromagnetic"}, "notes_on_the_results": {"notes": ["Electrons: 630 mₑ in the ab plane and over 31000 along c, with a harmonic mean of 940. Their density-of-states mass, with all bands and valleys, is 37.9 mₑ. Two bands of one spin meet at the edge, to within 5 meV.", "Holes: 1800 mₑ in the ab plane and over 100000 along c, with a harmonic mean of 2800. Their density-of-states mass, with all bands and valleys, is 26.4 mₑ. Two bands of one spin meet at the edge, to within 5 meV.", "The gap of these bands, 1.21 eV, is well under HSE06's, 3.83, but HSE06 can overstate the gaps of such compounds, so either may be the nearer.", "The conduction band may be cerium's 4f, which r²SCAN misplaces.", "The magnetic cell is twice as large as the crystal's primitive cell. That folds the bands, so the next band can be the same one, brought from another wavevector."], "on_the_method": {"known_error": "We have no test on magnets or on bands as narrow as its electrons' and holes', whose masses depend strongly on the functional and the U, and whose real carriers often hop as small polarons."}}, "run_times": {"this_property": ["r²SCAN+U+rVV10 single point with band energies, 5 runs (36 atoms, 48 k-points, spin-polarised): from 1.9 min (bands at 14 k-points) to 12 min (bands at 1 k-point) on 16 vCPUs, summing to 30 min.", "BoltzTraP2, band interpolation and Boltzmann transport (36 atoms, 16 bands, 14 irreducible k-points): 5 s on 4 vCPUs (AMD EPYC).", "Together these used 8.0 vCPU-hours."]}}